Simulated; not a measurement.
{"material": "amorphous SiO₂/largely crystalline HfO₂ with an oxide layer of 75% Ta and 25% Nb", "family": "dipole layers between amorphous silica and largely crystalline hafnia", "design": {"dopant": "Ta", "codopant": "Nb", "share": 25}, "added_cations_1e14_per_cm2": {"Nb": 1.81, "Ta": 5.44}, "method": "Learned potentials made this structure. NEP89 quenched the two films, and PET-MAD relaxed them, and then, with every mass set to 25 u, melted the middle of the stack at 5000 K, held it at 3200 K for 4.5 ps, cooled it to 1400 K in 9 ps and then to 100 K, and relaxed it. r²SCAN in our DFT code at 500 eV (PAW, Γ point, dipole correction) then relaxed it for up to 12 steps, towards 0.12 eV/Å. Atoms tagged 0 stayed where the potentials put them, and those tagged 2 moved as one body. The undoped stacks' and crystalline oxides' values were calculated beforehand in our DFT code, with the same PAW files. A threshold shift is the vacuum step of a blank, which is the same stack with a layer of HfO₂, less this stack's.", "check_against_measurements": {"summary": "This method missed its check against measured shifts twice. At first, against the stack with no layer, only three of La, Al, Y, Mg and Sc had the right sign, where four were asked. The blank was brought in after that, and Ti, Ta, Sr and three lanthanides were tried, the last with Y standing in for them in the melt. Differences between layers were then 0.32 V off (root mean square), where 0.25 was allowed and predicting no change gives 0.44. Against the blank, ten of the 11 shifts were too negative, and two of the three measured as positive weren't reproduced. The most negative shift was about twice the largest reported for it, and for the four new elements with negative measured shifts, differences were no better than predicting none. So the check supports a large change's direction, and not its size. Most measured doses are unknown, and two values are inferred from abstracts. The other elements, and the gap, thickness and energy, are unchecked.", "properties": {"threshold shift": {"bar": "missed, with differences between layers 0.32 V off, where 0.25 was allowed and predicting no change gives 0.44, and two of three measured positive shifts not reproduced", "least_change_taken_as_resolved": "0.75 V"}}}, "limits": "There is no silicon channel, gate metal or fixed charge, and the layer was put at the interface by hand. The potentials have no explicit long-range electrostatics. PET-MAD's energies favour large dipoles more than r²SCAN's do, so it probably exaggerates differences between layers. The slab's free faces can set its gap. The melt's height is fixed by an assumed volume for each oxide, which the added thickness mostly repeats.", "zero_of_the_shifts": "The blank only adds HfO₂ to HfO₂, which should shift nothing, yet its vacuum step lies 0.26 ± 0.05 V from that of the stack with no layer, for an unknown cause. So the zero of these shifts is unsure by about that much, and those from the blank were mostly more negative than the measured ones. This layer's mean shift is negative from the blank and positive from the stack with no layer, so the calculation doesn't show which way it moves a threshold.", "cells": 127, "threshold_shift_V": {"mean": -0.196, "standard_error": 0.076}, "added_thickness_angstrom": {"mean": 3.336, "standard_error": 0.025}, "slab_gap_r2SCAN_plus_HSE06_opening_eV": {"mean": 4.39, "standard_error": 0.048}, "energy_per_cation_from_crystalline_oxide_eV": {"mean": 0.142, "standard_error": 0.033}, "single_cells_shifts_V": [0.67, -0.43, 0.4, -2.19, -0.02, 0.46, -0.65, -0.8, -0.4, 0.17, -1.22, 0.29, 0.07, -0.51, 0.31, 0.99, -0.96, -0.38, 0.08, 0.27, -0.46, -2.3, -0.21, 1.02, -1.08, 0.28, -0.28, -0.71, -0.71, -0.72, 1.96, -0.68, -0.56, 0.57, 0.02, -1.0, -0.98, -0.39, -0.65, -0.63, -0.55, 1.13, 0.56, -0.17, -2.88, 0.63, 0.25, 0.09, -0.61, 1.19, -0.54, -0.9, -2.28, 0.16, 2.19, 0.44, -0.11, -0.6, -0.6, -0.71, -0.06, 1.0, -0.28, -0.15, -0.14, -0.2, 1.61, -0.77, -0.58, -0.41, -2.91, 1.1, 1.41, 0.22, -0.58, 0.16, 0.07, -0.96, -1.23, 0.95, -0.43, 0.61, -0.36, -0.83, 0.07, -0.69, -1.62, -0.32, 0.35, 0.02, -0.36, -1.19, 0.86, -0.11, 0.49, -0.55, -1.45, 0.03, -0.59, 0.18, -0.04, -0.37, 0.68, -0.56, -0.37, -0.64, 0.12, 0.36, -1.88, 0.05, -0.04, -0.34, -1.26, -0.26, 0.6, -0.66, 0.26, -0.5, -0.64, 0.29, 0.72, 2.13, -0.32, -0.33, 0.52, 0.46, -0.54], "report": "Means over 127 cells, each ± its standard error. Of its oxygens, 20% also bind Si and 47% Hf. Its depths have a standard deviation of 1.9 Å.\nTa: effective coordination number 5.0, with Ta–O bonds of 1.93 Å. Of its oxygens, 23% also bind Si and 53% Hf. Its depths have a standard deviation of 1.8 Å.\nAgainst the stack with no layer, Si–O–Si bridges change by −0.6 ± 0.2 a cell, and oxygens on just one Si by +1.2 ± 0.3. Against the blank, whose HfO₂ itself opens about two bridges, they change by +1.5 ± 0.2 and −2.9 ± 0.3.\nThickness added to the stack with no layer: +3.34 ± 0.02 Å. The melt was held 3.19 Å taller, by an assumed 44.0 Å³ for each added cation with its oxygen, so this thickness mostly repeats an input.\nGap of the whole slab: 4.39 ± 0.05 eV, against 5.10 in the blank. It is r²SCAN's mean of 3.29 eV, plus the 1.10 eV that HSE06 adds in 4 of the cells.\nIn r²SCAN the highest filled state lies 95% on O, with 35% in the two unmelted outer layers. In r²SCAN the lowest empty state lies 44% on Nb, 34% on O, 14% on Ta, with 4% in the two unmelted outer layers. A state's shares are as our DFT code divides it among the atoms, and another division would give other shares.\nEnergy to take in a cation from Nb₂O₅ (space group 15, relaxed in r²SCAN in VASP) and Ta₂O₅ (space group 15, relaxed in r²SCAN in VASP): +0.14 ± 0.03 eV. It includes what the fast quench leaves in the glass.\nr²SCAN's root mean square force on the melted atoms was 0.19 eV/Å before it relaxed them. The largest force left in a cell has a median of 0.10 eV/Å, and is at most 1.46.", "run_times": ["melt and quench of 2 cells with the learned potential PET-MAD, 64 runs (172 atoms): 3,466 to 6,627 s each on 4 vCPUs (AMD EPYC, Intel Xeon).", "r²SCAN relaxation in our DFT code, 128 runs (172 atoms): 137 to 808 s each on 16 vCPUs (AMD EPYC, Intel Xeon).", "HSE06 single point in our DFT code, 4 runs (172 atoms): 474 to 618 s each on 16 vCPUs (AMD EPYC)."]}